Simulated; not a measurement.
{"formula": "Sc3TlB", "space_group": "Pm-3m", "property": "phonon-limited electrical resistivity", "method": {"name": "Harmonic phonons and their coupling to the electrons by linear response in PBEsol, with spin–orbit coupling, and then the Boltzmann equation, whose result our own script scales to the converged plasma energy", "program": "dft", "known_error": "In our tests on 16 heavy metals it gave 0.6 to 1.3 times the measured resistivities, and typically 0.85 times."}, "notes": ["The mesh of phonons stands for a supercell 14 Å wide. The electrons' smearing of 0.4 eV, with which the phonons were calculated, can hide a weak charge-density wave. For the sums over the Fermi surface, the phonons and their coupling were interpolated onto a much denser mesh.", "In our tests on 19 superconductors, which were without spin–orbit coupling, λ in PBEsol missed the value inferred from experiment by a factor of 1.4 on average.", "It's in PBEsol since we don't run r²SCAN's linear response with spin–orbit coupling."], "caution": "Some of these results are doubtful; see the notes after them.", "structure": {"cell": {"a": 4.674}, "sites": [["Sc", "3c", 0, 0.5, 0.5], ["Tl", "1a", 0, 0, 0], ["B", "1b", 0.5, 0.5, 0.5]], "relaxed_in": "r²SCAN", "starting_structure": "a calculated one from the Materials Project"}, "values": {"resistivity_300K_microohm_cm": 120, "resistivity_rise_300K_percent_per_K": 0.39, "resistivity_77K_microohm_cm": 18, "resistivity_of_8nm_wire_along_best_of_three_axes_300K_microohm_cm": 150, "current_weighted_mean_free_path_300K_nm": 2.1, "drude_lifetime_300K_fs": 6.8, "electronic_thermal_conductivity_by_wiedemann_franz_300K_W_per_m_K": 6.1, "plasma_energy_eV": 2.5, "root_mean_square_fermi_speed_1e6_m_per_s": 0.2, "states_of_both_spins_at_fermi_level_per_eV_per_atom": 1.18, "electron_phonon_coupling_lambda": 0.76, "transport_electron_phonon_coupling": 0.78, "phonon_energy_below_which_half_of_the_transport_coupling_lies_meV": 18, "phonon_energy_below_which_half_of_the_resistivity_at_77K_lies_meV": 13}, "ground_state": {"method": "r²SCAN", "program": "dft", "energy_above_hull_meV_per_atom": 70, "magnetic_order": "none"}, "notes_on_the_results": {"notes": ["The values aren't for the structure given, but for the one to which it relaxes again in PBEsol without spin–orbit coupling, where its volume is 2.7% smaller.", "The density of states is averaged over much less than 0.1 eV, and a mean over that range differs from it.", "In μΩ cm, the resistivity is 1207 times the transport coupling, λ_tr, over the square of the plasma energy in eV, times 0.90 for how fully 300 K excites the phonons, and times 0.84 for the rest: the current favours the states that scatter least, and the bands change within kT of the Fermi level. The rise with temperature and the value at 77 K are by Ziman's formula, which at 77 K lay 10 to 80% above the full Boltzmann equation in our tests.", "The mean free path is so short that a real crystal's resistivity would begin to saturate, below the value given. The wire is a square one along an edge of the cubic cell, whose walls scatter every electron diffusely. Wires in other directions may differ: in our two tests on cubic metals, they gave up to 7% more in NiAl, and about twice as much in ReO₃.", "The mean free path isn't scaled to the converged plasma energy, and its convergence with the mesh for the Fermi surface wasn't checked. With an eighth of the points on the mesh for the Fermi surface, the resistivity comes out within 1%, and the wire's differs by under 1%. The density of states on the mesh for the Fermi surface is 5% above the converged one, so λ is probably about as much too high. The figure that is given for the states at the Fermi level is the converged one, and not the mesh's. The phonons' own mesh wasn't refined. The phonons were calculated directly at none of the wavevectors that would double the primitive cell, so an instability there could be missed.", "The Fermi level lies on a narrow peak, where the density of states is 26% above its mean over about 0.2 eV either way. The smeared phonons don't feel that peak, and scattering would wash it out, so λ may be too high. Spin fluctuations are left out, and if they are strong here they would add to the resistivity."]}, "run_times": {"this_property": ["PBEsol single point, 2 runs (5 atoms): 2 s (5×5×5 k-mesh) and 3 s (864 k-points) on 4 vCPUs.", "PBEsol relaxation (5 atoms, 500 k-points, 4 steps): 7 s on 4 vCPUs (Intel Xeon Platinum 8488C).", "PBEsol+SOC DFPT electron–phonon coupling with its ground state, Boltzmann resistivity and Eliashberg equations (5 atoms, 9×9×9 k-mesh, 3×3×3 q-mesh, 22×22×22 fine k- and q-mesh): 5.2 min on 60 vCPUs (Intel Xeon).", "Together these used 5.2 vCPU-hours."]}}